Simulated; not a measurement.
{"formula": "NiAl", "space_group": "Pm-3m", "property": "relaxed structure and ground state", "method": {"name": "r²SCAN-L", "program": "VASP 6.6.1", "in_general": "The crystal is relaxed with density functional theory in VASP, a plane-wave PAW code, using r²SCAN-L, a meta-GGA functional that takes the density's Laplacian in place of the orbitals' kinetic energy, with spin. DFT starts from a learned potential's guess (PET-MAD or PET-OMat) where that lies near the starting structure, and from the starting structure too where the guess goes far. A few collinear magnetic orders are tried wherever a moment survives, and the relaxation keeps the starting symmetry unless such an order lowers it. All this is at 0 K, for perfectly ordered crystals, without zero-point energy, spin–orbit coupling, a Hubbard U or long-range dispersion forces. VASP gives the energies, forces and stresses, and our own optimiser moves the atoms and the cell, with the stress corrected for the finite cutoff. With moments it converges badly in VASP at these settings. In our tests on 16 small magnets a tenth of its runs failed, and only four crystals had a result after four or more hours on 16 CPUs. Four elements that it doesn't take here converged in it to energies that seem too low by over 0.1 eV per atom, and a compound could do the same.", "caveats": ["In our tests this functional took one or more elements, which it isn't run on, to energies that seem too low by over 0.1 eV per atom. A compound could do the same."]}, "structure": {"cell": {"a": 2.87}, "sites": [["Ni", "1a", 0, 0, 0], ["Al", "1b", 0.5, 0.5, 0.5]], "relaxed_in": "r²SCAN-L", "starting_structure": "a measured one from the Crystallography Open Database", "before_relaxation": {"space_group": "Pm-3m", "cell": {"a": 2.881}, "sites": [["Ni", "1a", 0, 0, 0], ["Al", "1b", 0.5, 0.5, 0.5]]}}, "values": {"volume_Å3_per_atom": 11.82, "density_g_per_cm3": 6.02, "formation_energy_eV_per_atom": -0.644, "band_gap_eV": 0.0, "magnetic_order": "none"}, "measured": ["Measured at an unlisted temperature: a = 2.881 Å (Wyckoff, Crystal Structures, volume 1, 1963; COD 9008802). The relaxed volume is 1.1% smaller."], "notes_on_the_results": {"notes": ["Relaxed NiAl: space group Pm-3m, 2 atoms in the primitive cell, 11.82 Å³ per atom, 6.02 g/cm³", "Neighbours: Ni has 8 Al at 2.49 Å and 6 Ni at 2.87 Å. Al has 8 Ni at 2.49 Å and 6 Al at 2.87 Å.", "Formation energy: −0.644 eV per atom, from ferromagnetic fcc Ni (space group Fm-3m) and fcc Al (space group Fm-3m).", "Magnetism: no moments. No lower state came from starting with parallel spins.", "Band gap (r²SCAN-L): none, so it is a metal. The density of states at the Fermi level, averaged over about 0.1 eV, is 0.41 per eV per atom."]}, "run_times": {"this_calculation": ["VASP, r²SCAN-L single point, 4 runs (2 atoms, light settings): from 34 s (13×13×13 k-mesh) to 2.8 min (256 k-points, spin-polarised) on 4 vCPUs, summing to 5.9 min.", "The learned potential PET-OMat, finite-difference Hessian to precondition DFT's relaxation, 2 runs (2 atoms): 9 to 10 s each on 4 vCPUs (AMD EPYC).", "VASP, r²SCAN-L relaxation, 2 runs (2 atoms, 3 steps): 2.1 min (2,048 k-points) and 2.7 min (4,394 k-points) on 4 vCPUs (Intel Xeon).", "VASP, r²SCAN-L single point with band energies (2 atoms, 2,048 k-points, bands at 176 k-points): 56 s on 4 vCPUs (Intel Xeon).", "Together these used 48 vCPU-minutes."]}}